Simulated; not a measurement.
{"formula": "Ti4CuSnN2", "space_group": "P-6m2", "property": "optical response and colour of a metal", "method": {"name": "r²SCAN", "program": "dft", "known_error": "In our tests on 21 metals, its reflectance near 633 nm missed the measured one by 4 percentage points in the median, but by 19 to 28 in copper, TiN and AuAl₂, and in an earlier test by 38 in VN."}, "notes": ["The spectrum is that of independent particles, without local fields or spin–orbit coupling. The free electrons' damping isn't calculated, but taken as 0.1 eV. The transitions between bands are smeared by 0.1 eV, and their lifetimes, which would smooth peaks and dips, are left out.", "A reflectance is a flat surface's at normal incidence, and the colour is that of its mirror reflection in daylight. They and ε are means over polarisations. The film is free-standing and has that mean ε, and the sunlight is AM1.5G. The sphere is far smaller than the wavelength, and a value for a range is a mean over photon energy. The dip is the lowest clear local minimum from 390 to 750 nm, and its place is only rough.", "The lowest plasmon is taken as the first energy at which ε₁ rises through zero with an ε₂ under 2, or under 5 if that zero is sharp. The strongest peak of energy loss can lie far higher. Over 8 eV ε₁ often grazes zero, so the plasmon can be many eV wide, and another zero could have counted. Its energy hasn't been tested against measurement."], "values": {"unscreened_plasma_energy_of_free_electrons_eV": 2.82, "least_unscreened_plasma_energy_over_polarisations_eV": 1.51, "polarisation_of_plasmon_and_onset": "across c", "lowest_plasmon_eV": 15.25, "interband_onset_eV": null, "reflectance_percent": {"450 nm": 53, "550 nm": 54, "633 nm": 50, "650 nm": 50}, "permittivity_at_633_nm": {"ε1": 5.9, "ε2": 20}, "dip_in_reflectance": {"wavelength_nm": 660, "reflectance_percent": 50}, "interband_ε2": {"0.5 eV": 66, "0.75 eV": 70, "1 eV": 58, "1.25 eV": 32, "1.5 eV": 20, "2 eV": 21, "3 eV": 13, "5 eV": 11}, "colour_CIELAB": {"L*": 78, "a*": -3, "b*": 2, "C*": 4}, "sunlight_absorbed_by_an_opaque_piece_percent": 42, "daylight_through_a_10_nm_film_percent": 20, "width_of_hyperbolic_range_eV": 0.0, "absorption_of_a_small_sphere_in_water_um2_per_um3": {"400 to 700 nm": 15, "700 to 1350 nm": 5.5}, "mean_interband_ε2_from_800_to_2500_nm": 50}, "structure": {"cell": {"a": 3.041, "c": 13.272}, "sites": [["Ti", "2g", 0, 0, 0.3253], ["Ti", "2h", "1/3", "2/3", 0.1528], ["Cu", "1a", 0, 0, 0], ["Sn", "1d", "1/3", "2/3", 0.5], ["N", "2i", "2/3", "1/3", 0.2376]], "relaxed_in": "r²SCAN", "starting_structure": "a calculated one from the Open Quantum Materials Database"}, "ground_state": {"method": "r²SCAN", "program": "dft", "energy_above_hull_meV_per_atom": 96, "magnetic_order": "none"}, "notes_on_the_results": {"notes": ["The free electrons' plasma energy is 2.82 eV (3.3 across c and 1.5 along c). The plasmon is given for light polarised across c, where the crystal conducts best. That polarisation's ε₁ first rises through zero at 0.35 eV, but with an ε₂ of 58 that is too damped to count as a plasmon. The lowest zero that is sharp, or has little loss, is the plasmon at 15.25 eV.", "Up to 8 eV, the mean ε₂ of the transitions between bands has local peaks of 75 at 0.6 eV, 24 at 2.2 eV, 13 at 3.9 eV and 7.7 at 7.4 eV. For light polarised across c, the ε₂ of the transitions between bands is already over 1 at 0.3 eV, the lowest energy that is looked at, so no onset is given. A clear window, in which it stays under 1 just above the plasmon, is looked for only where the plasmon lies under 5 eV.", "At 633 nm, depending on the polarisation, it reflects 51% across c and 48% along c, a contrast of 3 points.", "Between 0.5 and 5 eV, a small sphere of it in water absorbs with its most prominent peak at 3.44 eV, where its cross-section for each volume is 33 μm² per μm³ and ε is −1.4 + 9.8i for the polarisation that absorbs most. By 5 eV that cross-section has risen further, to 46. The sphere's plasmon needs ε₁ near −3.5 and a small ε₂.", "From 3.96 eV to 4.66 eV, ε₁ is negative for one polarisation and positive for another, and that is the widest of several such stretches. But to count as hyperbolic it has to be larger in size than ε₂ in both, and no such range is 0.05 eV wide. Within that stretch it comes nearest at 4.49 eV, where ε is −1.2 + 10i across c and 1.2 + 9.5i along c."]}, "run_times": {"this_property": ["r²SCAN single point with independent-particle optics (8 atoms, 784 k-points, 101 bands, k·p interpolation between the k-points): 98 s on 4 vCPUs (Intel Xeon)."]}}